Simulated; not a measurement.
{"material": "amorphous B₀.₇Si₀.₃O₁N₀.₄₃ on Si", "family": "amorphous insulators on silicon, germanium and other cubic channels", "design": {"channel": "Si", "host": "B", "guest": "Si", "share": 0.3, "nitrogen": 0.3}, "what": "one cell of amorphous B₀.₇Si₀.₃O₁N₀.₄₃", "formula": "B37N23O53Si16", "method": "Quenched from the melt with the learned potential PET-MAD, which also gave the vibrations, and relaxed with its cell in r²SCAN (our DFT code). The gap with vibrations is from one snapshot, so its difference from the gap at rest is noisy. A gap is at Γ. It passes over one filled level for every 20 anions, and up to as many empty ones that are spread over fewer than ten atoms. The optical permittivity is from r²SCAN in VASP.", "check_against_measurements": {"summary": "This method failed its check, against internal photoemission from one group on 12 channels and photoemission from seven groups on silicon. Between channels, a change in the insulator's conduction edge over the channel's valence edge was 0.68 eV off (root mean square), where 0.5 was allowed and predicting no change gives 0.70. A change of insulator was 0.69 eV off for electrons, against 0.64, and 0.87 for holes, against 0.92. Without silica, both were about twice as far off as predicting no change. Against internal photoemission, the conduction edges of insulators other than silica lay 0.5 eV too low on silicon, on average, and 0.5 eV too high on germanium. Barriers for holes were 0.7 eV too high on average, and Al₂O₃'s and HfO₂'s on silicon 0.9 to 2.3 eV too high. Nine of the alloy channels weren't compared, SiGe among them. The channel's gap, which the barrier for electrons subtracts, is unchecked, as are the density, the permittivity and the bonds.", "properties": {}}, "caveats": ["By our own rule, a cell is partly crystallised if its cations' strongest Bragg peak is over half a perfect crystal's. Glassy ones have 0.15 to 0.4 of it, and some lie between.", "The hybrid's gaps of these glasses can miss those of real films by about 2 eV either way. Silica's is 9.9 eV against a measured 8.9 (Afanas'ev and Stesmans, 2000)."], "quench_ps": 13.8, "partly_crystallised": false, "density_g_cm3": 1.834, "optical_permittivity_zz": 2.285, "gap_ev": {"r2scan": 5.258, "hse06": 6.223, "dielectric_dependent_pbe0": 8.748, "dielectric_dependent_pbe0_with_vibrations": 8.224}, "cations": {"B": {"anions_around": 2.865, "median_bond_angstrom": 1.384}, "Si": {"anions_around": 4.0, "median_bond_angstrom": 1.635}}, "largest_force_left_ev_angstrom": 0.019, "structure_from_learned_potential": {"lattice_angstrom": [[12.182, 0.0, 0.0], [0.0, 12.182, 0.0], [0.0, 0.0, 12.182]], "sites_fractional": [["B", 0.7311, 0.0167, 0.3202], ["Si", 0.4783, 0.6091, 0.7106], ["B", 0.7625, 0.2718, 0.3141], ["O", 0.9242, 0.8836, 0.7369], ["O", 0.051, 0.4367, 0.5485], ["Si", 0.5796, 0.3281, 0.2451], ["B", 0.2561, 0.5874, 0.7063], ["O", 0.1541, 0.3292, 0.7722], ["B", 0.476, 0.2565, 0.4444], ["O", 0.0077, 0.4856, 0.2201], ["O", 0.386, 0.189, 0.4586], ["B", 0.4914, 0.6465, 0.3886], ["O", 0.406, 0.63, 0.9462], ["O", 0.8192, 0.8449, 0.5789], ["B", 0.7044, 0.6903, 0.8423], ["N", 0.6865, 0.2351, 0.2302], ["B", 0.8602, 0.8347, 0.8153], ["O", 0.6057, 0.4598, 0.9664], ["N", 0.0248, 0.8263, 0.575], ["O", 0.8991, 0.0651, 0.6052], ["O", 0.2425, 0.6478, 0.8027], ["N", 0.7605, 0.7771, 0.7785], ["Si", 0.5016, 0.3878, 0.017], ["B", 0.0771, 0.5389, 0.589], ["Si", 0.906, 0.2704, 0.7839], ["N", 0.0054, 0.2216, 0.6901], ["O", 0.1846, 0.9169, 0.6693], ["B", 0.6366, 0.5352, 0.3375], ["O", 0.7034, 0.9906, 0.7057], ["Si", 0.8454, 0.7862, 0.149], ["N", 0.109, 0.3983, 0.9521], ["N", 0.1439, 0.7177, 0.4397], ["B", 0.9208, 0.852, 0.625], ["N", 0.5505, 0.2768, 0.537], ["O", 0.4353, 0.1175, 0.6345], ["O", 0.3594, 0.5667, 0.6681], ["B", 0.6663, 0.7842, 0.0147], ["N", 0.2449, 0.934, 0.0388], ["O", 0.8969, 0.8993, 0.1069], ["O", 0.6344, 0.4464, 0.2688], ["O", 0.4935, 0.2919, 0.3393], ["O", 0.8091, 0.1771, 0.7793], ["B", 0.1891, 0.3819, 0.8623], ["B", 0.1181, 0.2596, 0.6943], ["O", 0.6017, 0.1884, 0.7425], ["O", 0.6364, 0.8887, 0.0441], ["Si", 0.947, 0.5627, 0.1277], ["B", 0.0792, 0.4308, 0.4393], ["B", 0.1646, 0.6204, 0.3668], ["Si", 0.3298, 0.7131, 0.2555], ["B", 0.3864, 0.8075, 0.4533], ["B", 0.2352, 0.7945, 0.4412], ["Si", 0.3677, 0.8789, 0.0696], ["O", 0.439, 0.6447, 0.2892], ["O", 0.6055, 0.113, 0.0814], ["Si", 0.7134, 0.1263, 0.7014], ["O", 0.4316, 0.8437, 0.9561], ["O", 0.0994, 0.7595, 0.7431], ["O", 0.013, 0.6261, 0.5592], ["O", 0.1388, 0.5155, 0.3951], ["B", 0.9527, 0.1347, 0.9434], ["N", 0.8563, 0.4006, 0.7833], ["O", 0.401, 0.4627, 0.0594], ["B", 0.0237, 0.3198, 0.9853], ["B", 0.7993, 0.4867, 0.8058], ["N", 0.4838, 0.7404, 0.4648], ["O", 0.5313, 0.519, 0.7957], ["N", 0.7232, 0.5696, 0.8355], ["B", 0.1971, 0.8594, 0.9802], ["B", 0.6167, 0.5144, 0.8705], ["O", 0.3495, 0.7641, 0.1366], ["B", 0.3697, 0.1167, 0.5442], ["B", 0.9941, 0.1238, 0.6236], ["N", 0.3031, 0.8392, 0.5347], ["O", 0.2102, 0.562, 0.0135], ["N", 0.3019, 0.4248, 0.8653], ["N", 0.8747, 0.3058, 0.2914], ["O", 0.8852, 0.844, 0.9239], ["Si", 0.718, 0.8617, 0.6675], ["N", 0.7284, 0.1745, 0.5691], ["Si", 0.4771, 0.733, 0.9024], ["O", 0.5524, 0.5549, 0.4106], ["B", 0.3947, 0.3501, 0.8312], ["B", 0.0564, 0.7234, 0.5215], ["N", 0.7208, 0.6146, 0.3315], ["Si", 0.5021, 0.2293, 0.6651], ["Si", 0.5838, 0.9837, 0.1189], ["O", 0.6087, 0.8256, 0.6002], ["O", 0.4171, 0.3143, 0.7267], ["B", 0.6644, 0.2512, 0.5088], ["O", 0.4617, 0.7275, 0.7704], ["B", 0.1689, 0.7285, 0.8223], ["B", 0.5552, 0.7355, 0.5612], ["O", 0.5289, 0.3201, 0.1243], ["B", 0.2582, 0.9365, 0.5839], ["N", 0.6174, 0.7249, 0.923], ["B", 0.757, 0.7095, 0.3127], ["O", 0.9914, 0.3101, 0.0935], ["O", 0.0191, 0.5656, 0.0168], ["N", 0.6635, 0.0216, 0.2316], ["O", 0.5654, 0.6358, 0.6149], ["B", 0.6592, 0.1327, 0.1801], ["O", 0.7495, 0.7355, 0.0713], ["O", 0.05, 0.3401, 0.3811], ["B", 0.9515, 0.2846, 0.3804], ["O", 0.4554, 0.957, 0.1357], ["O", 0.198, 0.2191, 0.6249], ["O", 0.463, 0.3135, 0.9134], ["O", 0.9264, 0.2091, 0.4575], ["N", 0.2731, 0.0484, 0.5476], ["Si", 0.9256, 0.3821, 0.1843], ["O", 0.1589, 0.7773, 0.9245], ["O", 0.2218, 0.6351, 0.2703], ["N", 0.3165, 0.8074, 0.3562], ["B", 0.1828, 0.1179, 0.5778], ["O", 0.7166, 0.2931, 0.4159], ["O", 0.7949, 0.8034, 0.275], ["B", 0.1054, 0.839, 0.6644], ["O", 0.168, 0.5485, 0.6526], ["Si", 0.3285, 0.5242, 0.9672], ["O", 0.931, 0.6873, 0.1647], ["N", 0.797, 0.0336, 0.3999], ["B", 0.1137, 0.5078, 0.9989], ["O", 0.0802, 0.0781, 0.569], ["N", 0.9383, 0.0346, 0.9668], ["Si", 0.8362, 0.117, 0.4988], ["B", 0.9093, 0.929, 0.9966], ["N", 0.9703, 0.2419, 0.9109], ["O", 0.8458, 0.4713, 0.1164]]}, "structure_after_r2scan": {"lattice_angstrom": [[12.537, -0.268, 0.455], [-0.268, 11.817, -0.311], [0.455, -0.311, 12.372]], "sites_fractional": [["B", 0.7261, 0.0187, 0.3199], ["Si", 0.4834, 0.6054, 0.7145], ["B", 0.7613, 0.2775, 0.3084], ["O", 0.9187, 0.8908, 0.7353], ["O", 0.0813, 0.4203, 0.5344], ["Si", 0.5853, 0.3323, 0.2413], ["B", 0.2629, 0.5888, 0.7055], ["O", 0.1526, 0.3361, 0.7696], ["B", 0.4843, 0.2535, 0.446], ["O", 0.0003, 0.5014, 0.22], ["O", 0.3913, 0.1872, 0.4631], ["B", 0.4867, 0.6318, 0.4006], ["O", 0.4025, 0.6312, 0.942], ["O", 0.8303, 0.8407, 0.5753], ["B", 0.6988, 0.693, 0.8337], ["N", 0.6924, 0.2445, 0.221], ["B", 0.844, 0.8451, 0.8087], ["O", 0.5998, 0.462, 0.9592], ["N", 0.0276, 0.8145, 0.5853], ["O", 0.8988, 0.0725, 0.5866], ["O", 0.2395, 0.6553, 0.7998], ["N", 0.7502, 0.7826, 0.7685], ["Si", 0.4988, 0.3888, 0.0199], ["B", 0.1005, 0.5262, 0.5825], ["Si", 0.905, 0.2781, 0.7758], ["N", 0.0067, 0.2261, 0.683], ["O", 0.1747, 0.9197, 0.6755], ["B", 0.6356, 0.536, 0.3504], ["O", 0.7063, 0.9933, 0.6952], ["Si", 0.8241, 0.7862, 0.1431], ["N", 0.1057, 0.4083, 0.9489], ["N", 0.1529, 0.7177, 0.4389], ["B", 0.924, 0.8485, 0.6254], ["N", 0.5542, 0.27, 0.5369], ["O", 0.4351, 0.1039, 0.6263], ["O", 0.3665, 0.5624, 0.6781], ["B", 0.661, 0.7692, 0.0198], ["N", 0.251, 0.8994, 0.0789], ["O", 0.8711, 0.9048, 0.1002], ["O", 0.6438, 0.4534, 0.2697], ["O", 0.5054, 0.2895, 0.3423], ["O", 0.8029, 0.187, 0.7698], ["B", 0.189, 0.3839, 0.8616], ["B", 0.1181, 0.2642, 0.6898], ["O", 0.5971, 0.1845, 0.7355], ["O", 0.6283, 0.8689, 0.0701], ["Si", 0.9466, 0.5744, 0.1303], ["B", 0.0899, 0.4239, 0.4232], ["B", 0.1741, 0.6213, 0.3592], ["Si", 0.3507, 0.7059, 0.2644], ["B", 0.3915, 0.8013, 0.4682], ["B", 0.2464, 0.7923, 0.4479], ["Si", 0.3784, 0.8703, 0.088], ["O", 0.441, 0.626, 0.3032], ["O", 0.6159, 0.1046, 0.0842], ["Si", 0.7121, 0.1321, 0.6931], ["O", 0.4375, 0.8504, 0.966], ["O", 0.0926, 0.7563, 0.7529], ["O", 0.0339, 0.6098, 0.562], ["O", 0.1454, 0.5128, 0.3778], ["B", 0.9248, 0.1513, 0.9414], ["N", 0.8631, 0.4121, 0.7716], ["O", 0.4002, 0.4672, 0.063], ["B", 0.016, 0.3303, 0.9775], ["B", 0.7989, 0.4933, 0.7935], ["N", 0.4817, 0.7304, 0.4772], ["O", 0.5318, 0.5163, 0.7941], ["N", 0.7189, 0.5708, 0.8246], ["B", 0.2043, 0.8436, 0.0022], ["B", 0.6132, 0.5143, 0.8642], ["O", 0.3904, 0.7527, 0.1489], ["B", 0.3696, 0.1114, 0.5436], ["B", 0.9939, 0.1276, 0.6091], ["N", 0.3036, 0.8324, 0.548], ["O", 0.2156, 0.5665, 0.0228], ["N", 0.3026, 0.4145, 0.875], ["N", 0.8729, 0.3107, 0.2861], ["O", 0.8557, 0.8545, 0.9174], ["Si", 0.722, 0.86, 0.6571], ["N", 0.7308, 0.1808, 0.5644], ["Si", 0.4812, 0.7367, 0.9055], ["O", 0.544, 0.5399, 0.4187], ["B", 0.3935, 0.3397, 0.8396], ["B", 0.0671, 0.7137, 0.5253], ["N", 0.7152, 0.6238, 0.36], ["Si", 0.5025, 0.2189, 0.663], ["Si", 0.5825, 0.9793, 0.133], ["O", 0.6201, 0.8216, 0.5881], ["O", 0.4183, 0.3003, 0.7349], ["B", 0.6663, 0.25, 0.5064], ["O", 0.4741, 0.7309, 0.7753], ["B", 0.1647, 0.7339, 0.8236], ["B", 0.5584, 0.7285, 0.5608], ["O", 0.5313, 0.3309, 0.1263], ["B", 0.254, 0.934, 0.5924], ["N", 0.615, 0.7227, 0.9231], ["B", 0.7377, 0.7187, 0.319], ["O", 0.9899, 0.3133, 0.0864], ["O", 0.0311, 0.5844, 0.0266], ["N", 0.6583, 0.0277, 0.2392], ["O", 0.568, 0.6299, 0.614], ["B", 0.6643, 0.1348, 0.1795], ["O", 0.7424, 0.7182, 0.064], ["O", 0.047, 0.3421, 0.357], ["B", 0.9478, 0.2885, 0.3657], ["O", 0.4544, 0.9644, 0.1515], ["O", 0.1981, 0.221, 0.6202], ["O", 0.4561, 0.3079, 0.9198], ["O", 0.9241, 0.2158, 0.4442], ["N", 0.2709, 0.0442, 0.5484], ["Si", 0.925, 0.3883, 0.1806], ["O", 0.1566, 0.7921, 0.9236], ["O", 0.2353, 0.6393, 0.2647], ["N", 0.3358, 0.8042, 0.3689], ["B", 0.1817, 0.1157, 0.5719], ["O", 0.7157, 0.2905, 0.4117], ["O", 0.7617, 0.8101, 0.2648], ["B", 0.0983, 0.8346, 0.6754], ["O", 0.1853, 0.5456, 0.6437], ["Si", 0.3299, 0.5207, 0.975], ["O", 0.9142, 0.7005, 0.1664], ["N", 0.7945, 0.0317, 0.3916], ["B", 0.1178, 0.5182, 0.0039], ["O", 0.0805, 0.0766, 0.557], ["N", 0.903, 0.0517, 0.9713], ["Si", 0.8359, 0.1207, 0.4891], ["B", 0.879, 0.94, 0.9939], ["N", 0.9546, 0.2574, 0.9035], ["O", 0.8517, 0.4738, 0.1148]]}, "run_times": ["r²SCAN and HSE06 on the channel's crystal in our DFT code (8 atoms): 26 s on 16 vCPUs (Intel Xeon).", "melt, quench and vibrations of the glass with PET-MAD, 6 runs (129 atoms): 1,791 to 3,150 s each on 4 vCPUs (AMD EPYC, Intel Xeon).", "r²SCAN relaxation of the glass in our DFT code, 6 runs (129 atoms): 196 to 467 s each on 16 vCPUs (AMD EPYC, Intel Xeon).", "levels of the glass in our DFT code, once with HSE06 and twice with dielectric-dependent PBE0, 6 runs (129 atoms): 219 to 425 s each on 16 vCPUs (AMD EPYC, Intel Xeon).", "melt and quench of the insulator on the channel with PET-MAD, 10 runs (248 atoms): 648 to 3,205 s each on 16 vCPUs (AMD EPYC, Intel Xeon).", "r²SCAN relaxation of the stack in our DFT code, 10 runs (248 atoms): 106 to 314 s each on 16 vCPUs (AMD EPYC, Intel Xeon)."]}